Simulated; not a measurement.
{"formula": "CaZnOS", "space_group": "P6_3mc", "property": "point defect", "of": {"defect": "F on O's site"}, "method": {"name": "HSE06 supercell at one k-point, with the atoms held where r²SCAN left them after a search in PBEsol, and corrected for its size", "program": "VASP 6.6.1, with our DFT code for the band gap and the permittivities, and pydefect 0.10.1 for the correction"}, "notes": ["Charges from +1 to −1 were calculated, in a supercell of 56 atoms whose images lie 9.9 Å apart. There, at one mean-value k-point, away from Γ, VASP relaxed twelve defect structures with PBEsol, and then, with r²SCAN, the best at each charge that the defect held. A relaxation stops, often at its first step in the second functional, once it is predicted to gain under 4 meV more in the first or 8 meV in the second, and that gain is counted. One that runs out of steps may have up to 50 meV left. The size correction (after Kumagai and Oba) uses a static permittivity of 10.3.", "Only the nearest neighbours are listed, so longer bonds may be left out.", "The remaining notes are on the crystal's structure and ground state.", "The gap in r²SCAN is typically 20 to 30% too narrow, by our tests."], "caution": "Some of these results are doubtful; see the notes after them.", "values": {"host_band_gap_eV": 4.04, "stable_charges": null, "transition_levels": [{"charges": "+1/-1", "above_valence_band_eV": null, "below_conduction_band_eV": null}]}, "structure": {"cell": {"a": 3.75, "c": 11.333}, "sites": [["Ca", "2b", "1/3", "2/3", 0], ["Zn", "2a", 0, 0, 0.229], ["O", "2a", 0, 0, 0.0616], ["S", "2b", "1/3", "2/3", 0.3107]], "relaxed_in": "r²SCAN", "starting_structure": "a calculated one from the Materials Project"}, "ground_state": {"method": "r²SCAN", "program": "our DFT code", "energy_above_hull_meV_per_atom": 5, "magnetic_order": "none"}, "notes_on_the_results": {"notes": ["VASP then ran HSE06 on four of the defect's structures and on the perfect cell, with the atoms held. Those are the states that were stable in r²SCAN or might become so, and the hybrid hasn't tested any other charge. The valence-band top is the perfect cell's highest level, moved by r²SCAN's step from its k-point to the true top, and the gap of 4.0 eV is HSE06's by our DFT code.", "As the Fermi level rises through the gap, the defect's charge seems to go from +1 to −1. (+1/−1) isn't settled: at a charge of 0, the study in r²SCAN, with self-interaction taken out, traps its electron, and the hybrid binds it less than that study does, and by under 0.6 eV if at all, on a structure from that study. Whatever that state's energy, the charges +1 and −1 cross 3.49 eV above the valence-band top and 0.55 eV below the conduction-band bottom, so the donor level is at least that deep. The charge of −1 may not be stable at all, since the state at a charge of 0 may lie lower.", "Counting from the valence-band top, the study from r²SCAN's energies, in the same gap, has (+1/0) at 3.27 eV; (0/−1) unsettled at 3.51 eV. That study's energy at a charge of 0 isn't plain r²SCAN's, whose self-interaction tends to spread a carrier. The trapped electron's energy is taken from its orbital, as calculated in the same structure without that carrier. Not all of that study's levels are settled.", "At a charge of +1, it has 1 Zn at 2.12 Å and 3 Ca at 2.40 Å, where O had 1 Zn at 1.90 Å and 3 Ca at 2.28 Å. At a charge of −1, it has 3 Ca at 2.20 to 2.30 Å, 1 Zn at 2.56 Å and 2 O at 2.57 Å, where O had 1 Zn at 1.90 Å and 3 Ca at 2.28 Å (of which 1 Ca is now 4.39 Å away), and lies 1.9 Å off the site.", "With self-interaction taken out, the study in r²SCAN traps an electron 0.77 eV from the conduction-band bottom, at a charge of 0. Methods can differ by half an eV or more on such a carrier, even on one structure.", "These further numbers aren't settled. A state at a charge of 0 isn't counted, since a carrier is bound less than in r²SCAN with its self-interaction taken out. If it is counted, then by HSE06's own states, at +1, 0 and −1, the metastable (+1/0) lies 0.23 eV below the conduction-band bottom.", "HSE06 often makes so wide a gap too narrow, by a few tenths of an eV or, in the widest, by over 2 eV, so levels may lie further from one edge or both than is given, and one just inside the true gap may be missed."], "on_the_method": {"known_error": "Twenty donors' levels were 0.13 eV from measured ones on average, but the eight deeper than 0.1 eV were 0.3 off and the worst 1.2."}}, "run_times": {"this_property": ["Our DFT code, r²SCAN single point (8 atoms, 72 k-points): 8 s on 4 vCPUs (Intel Xeon Platinum 8223CL).", "Our DFT code, HSE06 single point (8 atoms, 50 k-points): 16 s on 16 vCPUs (Intel Xeon).", "Our DFT code, r²SCAN single point with band energies (8 atoms, 192 k-points, bands at 4 k-points): 11 s on 4 vCPUs (Intel Xeon).", "Our DFT code, r²SCAN DFPT Γ-point phonons, permittivity and Born charges with their ground state (8 atoms, 72 k-points, further k-points of its own for the field's response): 42 s on 4 vCPUs (AMD EPYC).", "pydefect, finite-size charge corrections, 17 runs: 1 to 4 s each on 4 vCPUs (AMD EPYC), summing to 42 s.", "Its runs, timed or not, include those on the perfect crystal, and the semilocal search for the defect's structures."]}}